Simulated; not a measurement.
{"formula": "Ag14AuAl", "space_group": "Amm2", "property": "relaxed structure and formation energy", "method": {"name": "r²SCAN", "program": "dft", "known_error": "On alloys and other crystals with few anions or none in our tests, it missed measured formation enthalpies by 0.05 eV per atom and volumes by 1.5% on average. Its competing phases and elements may have used any of our builds. Put on one zero, their energies agreed within 0.13 meV per atom in nine of ten, but about one magnetic run in fifty ended in another state."}, "notes": ["A learned potential took the relaxation's first steps, and DFT finished it. No distortion of lower symmetry was looked for, except any that an order of spins or orbitals brings, so the crystal may be unstable against one.", "The values with spin–orbit coupling rest on a further run, with no atom moved. All the others leave it out.", "The hull is built from a list of measured and predicted phases of these elements, in the same method. Most of those were relaxed by a learned potential and then loosely by DFT, which in a few left the potential's cell as it was.", "In our tests the cohesive energies of 22 transition metals missed by 0.4 eV per atom on average, and a compound carries its elements' errors in proportion.", "The states at the Fermi level are averaged over about 0.1 eV.", "A label such as Ag1 counts that element's sites, in the structure's order.", "The formation energy is relative to fcc Ag, fcc Au and fcc Al.", "Our list of phases has no other structure of this formula, so none was compared."], "structure": {"cell": {"a": 9.474, "b": 5.741, "c": 10.087}, "sites": [["Ag", "2a", 0, 0, 0.001], ["Ag", "2a", 0, 0, 0.5], ["Ag", "4c", 0.2473, 0, 0.6655], ["Ag", "4c", 0.2522, 0, 0.1671], ["Ag", "4d", 0, 0.249, 0.2513], ["Ag", "4e", 0.5, 0.2498, 0.5808], ["Ag", "8f", 0.2525, 0.2479, 0.4154], ["Au", "2b", 0.5, 0, 0.8301], ["Al", "2b", 0.5, 0, 0.3296]], "relaxed_in": "r²SCAN", "before_relaxation": {"source": "a calculated one from the Alexandria database", "space_group": "Amm2", "cell": {"a": 9.587, "b": 5.818, "c": 10.182}, "sites": [["Ag", "2a", 0, 0, 0], ["Ag", "2a", 0, 0, 0.4989], ["Ag", "4c", 0.2469, 0, 0.6656], ["Ag", "4c", 0.2522, 0, 0.1672], ["Ag", "4d", 0, 0.2487, 0.2504], ["Ag", "4e", 0.5, 0.2497, 0.5817], ["Ag", "8f", 0.2526, 0.2477, 0.4152], ["Au", "2b", 0.5, 0, 0.8311], ["Al", "2b", 0.5, 0, 0.3306]]}}, "values": {"formation_energy_eV_per_atom": -0.027, "energy_above_hull_meV_per_atom": 26, "cohesive_energy_eV_per_atom": 2.98, "band_gap_eV": 0.0, "states_at_fermi_level_per_eV_per_atom": 0.25, "unenhanced_sommerfeld_coefficient_mJ_per_K2_per_mol_of_atoms": 0.58, "density_g_per_cm3": 10.5, "volume_Å3_per_atom": 17.14, "magnetic_order": "none", "formation_energy_with_spin_orbit_eV_per_atom": -0.028, "band_gap_with_spin_orbit_eV": 0.0, "states_at_fermi_level_with_spin_orbit_per_eV_per_atom": 0.25, "dimensions_of_bonding": 3, "is_polar": true, "nearest_neighbours_Å": {"Ag–Ag": 2.85, "Ag–Al": 2.86, "Au–Al": 2.87}, "neighbours": {"Ag1, Ag2 and Ag5": "12 Ag at 2.86 to 2.93 Å [anticuboctahedron]", "Ag3": "11 Ag at 2.87 to 2.92 Å and 1 Au at 2.91 Å [cuboctahedron]", "Ag4": "1 Al at 2.86 Å and 11 Ag at 2.87 to 2.92 Å [cuboctahedron]", "Ag6": "8 Ag at 2.87 to 2.92 Å, 2 Al at 2.89 and 2.91 Å and 2 Au at 2.90 and 2.91 Å [anticuboctahedron]", "Ag7": "10 Ag at 2.85 to 2.93 Å, 1 Al at 2.88 Å and 1 Au at 2.89 Å [cuboctahedron]", "Au": "2 Al at 2.87 Å and 10 Ag (4 at 2.89, 2 at 2.90 and 4 at 2.91 Å) [anticuboctahedron]", "Al": "10 Ag at 2.86 to 2.91 Å and 2 Au at 2.87 Å [anticuboctahedron]"}, "lowest_mixture_of_other_formulas": [{"formula": "Ag", "share_of_atoms": 0.625}, {"formula": "Ag8Au", "space_group": "I4/mmm", "share_of_atoms": 0.281, "formation_energy_eV_per_atom": -0.03, "structure_is_from": "Alexandria"}, {"formula": "AuAl2", "space_group": "Fm-3m", "share_of_atoms": 0.094, "formation_energy_eV_per_atom": -0.483, "structure_is_from": "the Materials Project"}], "energy_above_that_mixture_meV_per_atom": 26}, "notes_on_the_results": {"notes": ["The relaxed crystal is itself among the listed phases, one from Alexandria.", "No lower state came from starting with parallel spins."]}, "run_times": {"relaxation_and_ground_state": ["The learned potential PET-MAD, first guess at the structure, which DFT may not use (16 atoms): 11 s on 4 vCPUs (AMD EPYC).", "r²SCAN single point, 2 runs (16 atoms): 16 s (32 k-points, spin-polarised) and 27 s (120 k-points, light settings) on 4 vCPUs (AMD EPYC).", "r²SCAN single point, 3 runs (16 atoms): from 12 s (120 k-points, spin-polarised, light settings) to 39 s (864 k-points) on 16 vCPUs (AMD EPYC), summing to 66 s.", "r²SCAN relaxation, 2 runs (16 atoms): 30 s (128 k-points, 8 steps) and 65 s (864 k-points, 5 steps) on 16 vCPUs (AMD EPYC).", "r²SCAN single point with band energies (16 atoms, 180 k-points, bands at 148 k-points): 67 s on 16 vCPUs (Intel Xeon).", "r²SCAN single point with density of states (16 atoms, 75 k-points, 600-point k-mesh for the density of states): 14 s on 16 vCPUs (AMD EPYC).", "r²SCAN+SOC single point with density of states (16 atoms, 75 k-points, 600-point k-mesh for the density of states): 63 s on 16 vCPUs (AMD EPYC).", "Together these used 85 vCPU-minutes."]}}